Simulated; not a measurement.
{"formula": "BaSrTeSe", "space_group": "R3m", "property": "dielectric response", "method": {"name": "r²SCAN perturbation theory for the field, and r²SCAN+rVV10 finite displacements for the vibrations, at 0 K", "program": "dft", "known_error": "In our tests against measurements, in r²SCAN, electronic permittivities of main-group and closed-shell compounds were typically 4% too high (65 crystals), and static ones under 20 were 4% off (85, mostly measured at room temperature)."}, "notes": ["The indices and the reflectance, at normal incidence, hold well below the gap and above the vibrations, and the polarisability is by Clausius and Mossotti's relation. A single permittivity is a mean over directions, and the single index and the reflectance follow from the mean electronic permittivity. The principal indices are listed lowest first, and the birefringence is their spread.", "Tensors have x along a and y in the plane of a and b, and a Born tensor is that of the atom at its site's listed position, with a row for each direction of the field.", "The listed frequencies are harmonic, at Γ and transverse, with each degenerate set given once. Stability away from Γ wasn't calculated.", "The static permittivity is for a cell that keeps its shape, so it leaves out any part from a piezoelectric strain.", "The values leave out spin–orbit coupling.", "The remaining notes are on the crystal's structure and ground state.", "The gap in r²SCAN+rVV10 is typically 20 to 30% too narrow, by our tests.", "With spin–orbit coupling a gap in r²SCAN+rVV10 is usually too narrow, so it needn't be nearer the real one than the gap without."], "structure": {"cell": {"a": 4.682, "c": 23.055}, "sites": [["Ba", "3a", 0, 0, 0], ["Sr", "3a", 0, 0, 0.49], ["Te", "3a", 0, 0, 0.2403], ["Se", "3a", 0, 0, 0.749]], "relaxed_in": "r²SCAN+rVV10", "starting_structure": "a calculated one from the Alexandria database"}, "values": {"static_permittivity": 11.0, "electronic_permittivity": 5.15, "ionic_permittivity": 5.9, "refractive_index": 2.27, "principal_refractive_indices": [2.269, 2.269, 2.269], "birefringence": 0.001, "reflectance_below_the_gap": 0.151, "electronic_polarisability_Å3_per_formula_unit": 20.2, "static_permittivity_tensor": [[11.0, 0, 0], [0, 11.0, 0], [0, 0, 11.0]], "electronic_permittivity_tensor": [[5.15, 0, 0], [0, 5.15, 0], [0, 0, 5.15]], "born_charges_e": [{"site": "Ba", "mean": 2.54, "tensor": [[2.51, 0, 0], [0, 2.51, 0], [0, 0, 2.6]]}, {"site": "Sr", "mean": 2.37, "tensor": [[2.39, 0, 0], [0, 2.39, 0], [0, 0, 2.35]]}, {"site": "Te", "mean": -2.36, "tensor": [[-2.35, 0, 0], [0, -2.35, 0], [0, 0, -2.39]]}, {"site": "Se", "mean": -2.55, "tensor": [[-2.54, 0, 0], [0, -2.54, 0], [0, 0, -2.56]]}], "infrared_active_frequencies_cm-1": [83, 97, 112, 119, 125, 144], "permittivity_that_each_adds": [0.34, 0.03, 1.54, 3.55, 0.25, 0.17], "other_optical_frequencies_cm-1": [], "highest_polar_longitudinal_frequency_cm-1": 175}, "ground_state": {"method": "r²SCAN+rVV10", "program": "dft", "energy_above_hull_meV_per_atom": 39, "magnetic_order": "none"}, "notes_on_the_results": {"notes": ["Of the 5.90 that the ions add to the mean permittivity, 3.55 comes from the vibration at 119 cm⁻¹ (kinetic energy 42% Se and 39% Sr) and 1.54 from that at 112 cm⁻¹ (46% Te and 43% Ba). The lowest vibration that adds 0.1 or more is at 83 cm⁻¹ (59% Ba, 29% Sr and 12% Te), and adds 0.34. The polar vibrations' mean frequency, weighted by what each adds and taken over inverse squares, is 114 cm⁻¹.", "The lowest optical vibration's kinetic energy is 59% Ba, 29% Sr and 12% Te, and the highest one's 74% Sr and 22% Ba."]}, "run_times": {"this_property": ["r²SCAN+rVV10 finite-difference Γ-point phonons with their ground state (4 atoms, 108 k-points): 14 s on 16 vCPUs (AMD EPYC).", "r²SCAN DFPT permittivity and Born charges with their ground state (4 atoms, 108 k-points, further k-points of its own for the field's response): 67 s on 4 vCPUs (Intel Xeon).", "Together these used 8.2 vCPU-minutes."]}}